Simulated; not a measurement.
{"material": "amorphous Al₆₉B₃₁ oxynitride with 28% N", "family": "silicate glasses and oxynitrides", "design": {"base": "Al", "second": "B", "second_percent": 31, "third": null, "third_percent": 0, "fourth": null, "fourth_percent": 0, "nitrogen": 28}, "nominal_atomic_percent": {"Al": 29.8, "B": 13.39, "N": 15.91, "O": 40.91}, "method": "One cell of this glass, which learned potentials quenched from the melt and DFT then relaxed. One cell's values scatter about the glass's. Springs kept the hot anions from pairing. So fast a quench leaves more disorder than a real glass has, and the composition may really crystallise or unmix. VASP then calculated the cells in r²SCAN+rVV10 at one k-point, without spin. A cell counts as relaxed if no force is over 0.15 eV/Å. A learned potential proposes how the ions follow a strain or a field, and directions in which it slides are pinned. That can leave one cell's modulus a fifth too high. The moduli are Voigt's averages, an upper bound. Neighbours are counted within 1.32 times the cation's usual distance to its three nearest anions, and their means are over the cations. The mean bond length averages each kind of bond's median. The formation energy is from the elements' crystals and molecules, whose runs had their own cutoff and k-meshes, with no correction. The electrons' responses are plain r²SCAN's. The spectrum is of independent electrons on a finer mesh, with the empty bands raised by HSE06's shift. Tauc's line is fitted where α is 30,000 to 200,000 per cm, and no gap is given where it ends well below the cells' lowest transitions. The index is at 633 nm, from ε∞ in a finite field, with that spectrum's dispersion.", "check_against_measurements": {"summary": "Against measurements on dense films and bulk glasses of oxides and oxynitrides, this method's mean error, and its root-mean-square error in a change, were: density 1% low and 5% (45 cases); Young's modulus 18% low and 21% (29 cases); index 1% high and 3% (34 cases); dielectric constant κ 3% low and 37% (76 cases); Tauc gap 13% low and 23% (31 cases, and 1 with no value). Over amorphous materials of all sorts, they were 1% high and 2% for 50 bond lengths, and 1% high and 13% for 53 coordination numbers. No formation energy or thermal conductivity was compared.", "properties": {"density": {"bar": "met", "least_change_taken_as_resolved": "12%"}, "Young's modulus": {"bar": "missed, with an error in a change of 21% (23% among films), against a bar of 11% and 64% for predicting no change", "least_change_taken_as_resolved": "26%"}, "refractive index": {"bar": "missed, with an error in a change of 4.1% among films, against a bar of 3.5% and 19% for predicting no change", "least_change_taken_as_resolved": "7%"}, "dielectric constant κ": {"bar": "missed, with an error in a change of 37% (45% among films), against a bar of 15% and 90% for predicting no change", "least_change_taken_as_resolved": "45%"}, "Tauc gap": {"bar": "missed, with an error in a change of 23%, against a bar of 9% and 39% for predicting no change", "least_change_taken_as_resolved": "26%"}, "mean bond length": {"bar": "missed, with an error in a change of 2.7% among films, against a bar of 2% and 22% for predicting no change", "least_change_taken_as_resolved": "4%"}, "mean coordination number": {"bar": "missed, with an error in a change of 13% (15% among films), against a bar of 10% and 69% for predicting no change", "least_change_taken_as_resolved": "17%"}}}, "atoms_in_the_cell": {"Al": 30, "B": 14, "N": 16, "O": 42}, "density_g_per_cm3": 2.851, "youngs_modulus_gpa": 155.913, "mean_coordination": 4.0, "mean_bond_length_angstrom": 1.734, "formation_energy_ev_per_atom": -2.441, "bulk_modulus_gpa": 114.475, "shear_modulus_gpa": 61.238, "failures": [], "structure_from_the_learned_potential": {"cubic_cell_side_angstrom": 10.264, "positions_angstrom": {"Al": [[1.51, 6.924, 8.338], [3.442, 6.219, 0.814], [9.169, 1.057, 0.828], [0.163, 1.268, 7.784], [3.178, 3.731, 1.788], [1.574, 0.482, 5.685], [3.994, 9.292, 5.072], [1.753, 4.724, 4.377], [7.52, 3.804, 4.185], [1.254, 7.82, 5.548], [6.129, 9.661, 6.832], [0.15, 9.299, 9.312], [5.81, 1.176, 9.795], [9.615, 2.671, 5.276], [9.869, 8.435, 1.737], [6.691, 0.499, 3.907], [5.17, 8.622, 10.195], [3.25, 4.69, 8.586], [7.761, 9.719, 9.359], [4.118, 7.444, 7.442], [10.215, 3.271, 2.247], [6.651, 6.438, 0.105], [2.266, 8.077, 3.224], [4.552, 5.872, 3.701], [2.893, 10.002, 8.768], [8.917, 7.354, 7.199], [4.223, 0.69, 2.161], [0.222, 4.424, 7.294], [8.831, 9.831, 6.265], [9.504, 6.207, 3.606]], "B": [[7.674, 8.503, 2.978], [9.98, 6.789, 9.91], [5.962, 5.452, 7.696], [5.202, 8.492, 3.369], [4.166, 2.38, 8.77], [8.651, 5.326, 1.081], [3.945, 1.699, 5.777], [8.26, 5.439, 8.699], [1.227, 0.387, 2.26], [5.519, 3.014, 3.071], [1.845, 7.934, 0.368], [7.933, 4.92, 6.192], [10.081, 2.588, 9.609], [4.652, 3.898, 4.937]], "N": [[6.872, 5.51, 8.819], [0.509, 7.261, 0.716], [2.169, 9.235, 4.83], [4.117, 7.651, 3.787], [10.051, 1.016, 5.888], [8.803, 7.695, 2.928], [5.665, 4.314, 3.9], [1.117, 6.51, 4.188], [10.123, 3.0, 8.285], [5.019, 9.956, 3.576], [1.799, 9.224, 9.933], [10.081, 7.552, 8.628], [4.555, 5.761, 7.852], [9.06, 5.68, 9.95], [8.881, 5.469, 7.292], [4.506, 2.537, 2.252]], "O": [[3.292, 3.057, 8.023], [7.621, 8.521, 7.125], [6.367, 0.118, 8.43], [3.529, 4.743, 4.884], [7.238, 0.15, 5.567], [1.615, 3.716, 2.802], [7.542, 1.007, 0.125], [0.905, 9.331, 2.529], [9.561, 5.044, 2.128], [2.49, 0.775, 2.16], [0.151, 1.283, 2.144], [7.779, 9.888, 2.869], [2.579, 6.887, 9.676], [9.101, 3.014, 3.613], [6.544, 5.228, 6.443], [8.305, 5.434, 4.745], [3.908, 1.082, 9.162], [4.225, 8.743, 8.689], [1.692, 0.295, 7.523], [2.349, 7.585, 6.964], [2.734, 7.779, 1.528], [5.368, 2.796, 9.275], [9.518, 2.986, 0.577], [5.025, 6.952, 0.548], [7.348, 5.456, 1.399], [5.095, 10.191, 0.772], [1.62, 5.228, 7.934], [5.023, 8.374, 6.243], [6.934, 8.242, 9.991], [6.406, 7.907, 3.099], [0.617, 3.942, 5.584], [3.632, 5.352, 2.343], [9.861, 8.301, 5.988], [6.639, 2.241, 3.486], [4.823, 2.763, 5.634], [0.206, 1.23, 9.747], [9.218, 9.505, 0.417], [4.465, 0.482, 6.209], [9.21, 10.137, 8.145], [2.687, 1.786, 5.309], [8.085, 3.436, 5.907], [3.114, 4.486, 0.146]]}}, "structure_relaxed_by_dft": {"cubic_cell_side_angstrom": 10.264, "positions_angstrom": {"Al": [[1.509, 6.938, 8.339], [3.444, 6.217, 0.814], [9.166, 1.055, 0.843], [0.152, 1.266, 7.781], [3.175, 3.727, 1.782], [1.575, 0.474, 5.697], [4.0, 9.287, 5.067], [1.763, 4.725, 4.39], [7.526, 3.806, 4.173], [1.252, 7.823, 5.547], [6.121, 9.678, 6.831], [0.158, 9.332, 9.308], [5.814, 1.184, 9.796], [9.61, 2.668, 5.278], [9.873, 8.436, 1.742], [6.699, 0.507, 3.905], [5.18, 8.622, 10.186], [3.236, 4.702, 8.585], [7.764, 9.721, 9.37], [4.118, 7.452, 7.434], [10.221, 3.277, 2.252], [6.641, 6.427, 0.107], [2.264, 8.071, 3.231], [4.565, 5.876, 3.7], [2.896, 10.007, 8.785], [8.909, 7.362, 7.21], [4.232, 0.693, 2.156], [0.219, 4.431, 7.296], [8.823, 9.829, 6.266], [9.509, 6.211, 3.609]], "B": [[7.675, 8.503, 2.973], [9.975, 6.788, 9.921], [5.955, 5.451, 7.691], [5.199, 8.496, 3.358], [4.168, 2.394, 8.759], [8.65, 5.317, 1.081], [3.951, 1.701, 5.789], [8.252, 5.434, 8.703], [1.238, 0.382, 2.261], [5.522, 3.015, 3.064], [1.837, 7.936, 0.38], [7.929, 4.93, 6.189], [10.078, 2.588, 9.603], [4.666, 3.907, 4.954]], "N": [[6.865, 5.501, 8.82], [0.507, 7.244, 0.734], [2.171, 9.237, 4.83], [4.118, 7.656, 3.789], [10.05, 1.012, 5.89], [8.801, 7.694, 2.928], [5.666, 4.312, 3.901], [1.121, 6.515, 4.186], [10.118, 3.001, 8.28], [5.02, 9.966, 3.576], [1.801, 9.221, 9.945], [10.079, 7.566, 8.642], [4.551, 5.762, 7.839], [9.064, 5.675, 9.951], [8.879, 5.475, 7.288], [4.515, 2.541, 2.24]], "O": [[3.29, 3.071, 8.009], [7.614, 8.528, 7.107], [6.365, 0.108, 8.441], [3.534, 4.753, 4.895], [7.237, 0.166, 5.568], [1.622, 3.718, 2.816], [7.543, 1.014, 0.13], [0.912, 9.324, 2.535], [9.562, 5.043, 2.135], [2.501, 0.776, 2.144], [0.158, 1.282, 2.148], [7.781, 9.894, 2.862], [2.575, 6.874, 9.678], [9.108, 3.006, 3.612], [6.539, 5.238, 6.433], [8.313, 5.432, 4.735], [3.905, 1.095, 9.167], [4.22, 8.744, 8.691], [1.682, 0.281, 7.538], [2.349, 7.581, 6.956], [2.732, 7.768, 1.54], [5.383, 2.805, 9.254], [9.531, 2.989, 0.58], [5.024, 6.956, 0.545], [7.34, 5.434, 1.393], [5.098, 10.187, 0.766], [1.61, 5.239, 7.934], [5.028, 8.379, 6.242], [6.943, 8.233, 9.984], [6.406, 7.908, 3.084], [0.614, 3.944, 5.586], [3.646, 5.345, 2.34], [9.866, 8.303, 6.0], [6.651, 2.243, 3.472], [4.83, 2.764, 5.646], [0.194, 1.216, 9.744], [9.226, 9.503, 0.421], [4.475, 0.477, 6.216], [9.197, 10.141, 8.142], [2.687, 1.781, 5.323], [8.08, 3.434, 5.9], [3.101, 4.478, 0.143]]}}, "run_times": ["melt and quench on the learned potential PET-MAD-S 1.6 (with VASP's single points, to correct its pressure), 6 runs (97 to 102 atoms): 2,567 to 3,614 s each on 4 vCPUs (Intel Xeon).", "r²SCAN+rVV10 relaxation in VASP, 6 runs (97 to 102 atoms): 227 to 551 s each on 16 vCPUs (AMD EPYC, Intel Xeon).", "r²SCAN response to a field in VASP, 4 runs (97 to 102 atoms): 422 to 831 s each on 16 vCPUs (AMD EPYC, Intel Xeon).", "r²SCAN+rVV10 force constants in VASP, 4 runs (97 to 102 atoms): 415 to 851 s each on 16 vCPUs (AMD EPYC, Intel Xeon).", "r²SCAN+rVV10 elastic constants in VASP, 6 runs (97 to 102 atoms): 381 to 776 s each on 16 vCPUs (AMD EPYC, Intel Xeon).", "HSE06 levels in VASP, 4 runs (97 to 102 atoms): 57 to 128 s each on 16 vCPUs (AMD EPYC, Intel Xeon).", "r²SCAN optical spectrum in VASP, 4 runs (97 to 102 atoms): 255 to 435 s each on 16 vCPUs (AMD EPYC)."]}